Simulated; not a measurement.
{"formula": "Na2PTe3", "space_group": "C2/m", "property": "relaxed structure and formation energy", "method": {"name": "r²SCAN+rVV10", "program": "dft"}, "notes": ["A learned potential took the relaxation's first steps, and DFT finished it. No distortion of lower symmetry was looked for, except any that an order of spins or orbitals brings, so the crystal may be unstable against one.", "The values with spin–orbit coupling rest on a further run, with no atom moved. All the others leave it out.", "The hull is built from a list of measured and predicted phases of these elements, in the same method. Most of those were relaxed by a learned potential and then loosely by DFT, which in a few left the potential's cell as it was.", "A label such as Na1 counts that element's sites, in the structure's order.", "The formation energy is relative to bcc Na, black P (measured enthalpies usually start from red P or else from white P, which lies higher) and trigonal Te.", "Without spin–orbit coupling, a narrow gap in r²SCAN+rVV10 of a compound of Sb, Te, Hg or Tl can be too wide as well as too narrow."], "structure": {"cell": {"a": 7.566, "b": 12.683, "c": 8.242, "beta": 105.42}, "sites": [["Na", "4g", 0, 0.1603, 0], ["Na", "4h", 0, 0.3251, 0.5], ["P", "4i", 0.4542, 0, 0.8534], ["Te", "4i", 0.2701, 0, 0.2485], ["Te", "8j", 0.2252, 0.3402, 0.2274]], "relaxed_in": "r²SCAN+rVV10", "before_relaxation": {"source": "a guess, made by putting other elements into another crystal's structure, and relaxing or resizing it with learned potentials", "space_group": "C2/m", "cell": {"a": 7.532, "b": 12.717, "c": 8.429, "beta": 104.91}, "sites": [["Na", "4g", 0, 0.1608, 0], ["Na", "4h", 0, 0.3293, 0.5], ["P", "4i", 0.4548, 0, 0.8577], ["Te", "4i", 0.2682, 0, 0.2419], ["Te", "8j", 0.2219, 0.3401, 0.2227]]}}, "values": {"formation_energy_eV_per_atom": -0.537, "energy_above_hull_meV_per_atom": 46, "cohesive_energy_eV_per_atom": 2.76, "band_gap_eV": 1.08, "gap_is_direct": false, "least_direct_gap_eV": 1.19, "density_g_per_cm3": 4.01, "volume_Å3_per_atom": 31.77, "magnetic_order": "none", "formation_energy_with_spin_orbit_eV_per_atom": -0.536, "band_gap_with_spin_orbit_eV": 1.04, "least_direct_gap_with_spin_orbit_eV": 1.16, "dimensions_of_bonding": 3, "is_polar": false, "nearest_neighbours_Å": {"P–P": 2.33, "P–Te": 2.43, "Na–Te": 3.15}, "neighbours": {"Na1": "6 Te (4 at 3.15 and 2 at 3.21 Å) [NaTe₆ octahedron, angles 86 to 101°]", "Na2": "6 Te (2 at 3.17, 2 at 3.21 and 2 at 3.36 Å) [NaTe₆ octahedron, angles 79 to 103°]", "P": "1 P at 2.33 Å and 3 Te (2 at 2.43 and 1 at 2.45 Å)", "Te1": "1 P at 2.45 Å and 4 Na at 3.21 Å", "Te2": "1 P at 2.43 Å and 4 Na (2 at 3.15, 1 at 3.17 and 1 at 3.36 Å)"}, "shortest_distances_of_other_pairs_Å": {"Na–P": 3.75}, "lowest_mixture_of_other_formulas": [{"formula": "NaTe3", "space_group": "P-3c1", "share_of_atoms": 0.542, "formation_energy_eV_per_atom": -0.471, "structure_is_from": "the Materials Project"}, {"formula": "Na2Te", "space_group": "Fm-3m", "share_of_atoms": 0.28, "formation_energy_eV_per_atom": -1.104, "structure_is_from": "the Materials Project"}, {"formula": "NaP15", "space_group": "P-1", "share_of_atoms": 0.178, "formation_energy_eV_per_atom": -0.103, "structure_is_from": "the Materials Project"}], "energy_above_that_mixture_meV_per_atom": 46}, "notes_on_the_results": {"notes": ["Another structure of this formula, one built by analogy with a form of Na₂PSe₃, in space group Cmce, lies 16 meV per atom below the crystal. That structure has a formation energy of −0.554 eV per atom and 31.5 Å³ per atom, and is listed with 24 atoms in its primitive cell. On its own mesh of k-points, that structure's gap is 1.0 eV in r²SCAN+rVV10 (a full calculation, which looks between those k-points, may find it up to 1 eV narrower, or closed).", "The relaxed crystal is itself among the listed phases, one built by analogy with a form of Na₂PS₃.", "No moments survive from a start with parallel spins.", "The band gap is indirect, from the zone-boundary point k = (0, 1, 0) to a point near k = (0.61, 0, 0.09). The least direct gap lies at a point near k = (0.3, 1, −0.08). Here k is in the reciprocal axes of the conventional cell."], "on_the_method": {"known_error": "On compounds with a large volume per atom in our tests, it missed measured formation enthalpies by 0.06 eV per atom and volumes by 1.7% on average. Its competing phases and elements may have used any of our builds. Put on one zero, their energies agreed within 0.13 meV per atom in nine of ten, but about one magnetic run in fifty ended in another state."}}, "run_times": {"relaxation_and_ground_state": ["The learned potential PET-MAD, first guess at the structure, which DFT may not use (12 atoms): 15 s on 4 vCPUs (Intel Xeon).", "r²SCAN+rVV10 single point, 2 runs (12 atoms): 11 s (18 k-points) and 23 s (3×3×3 k-mesh, spin-polarised) on 4 vCPUs (Intel Xeon).", "r²SCAN+rVV10 single point (12 atoms, 5×5×5 k-mesh): 8 s on 16 vCPUs (Intel Xeon).", "r²SCAN+rVV10 relaxation (12 atoms, 3×3×3 k-mesh, 5 steps): 4 s on 16 vCPUs (AMD EPYC).", "r²SCAN+rVV10 single point with band energies, 3 runs (12 atoms, 3×3×3 k-mesh): from 3 s (bands at 30 k-points) to 12 s (bands at 77 k-points) on 16 vCPUs, summing to 23 s.", "r²SCAN+rVV10+SOC single point with band energies (12 atoms, 18 k-points, bands at 13 k-points): 15 s on 16 vCPUs (Intel Xeon).", "Together these used 17 vCPU-minutes."]}}